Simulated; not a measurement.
{"material": "amorphous SiO₂/largely crystalline HfO₂ with an oxide layer of 75% Sn and 25% Nb", "family": "dipole layers between amorphous silica and largely crystalline hafnia", "design": {"dopant": "Sn", "codopant": "Nb", "share": 25}, "added_cations_1e14_per_cm2": {"Nb": 1.81, "Sn": 5.44}, "method": "Learned potentials made this structure. NEP89 quenched the two films, and PET-MAD relaxed them, and then, with every mass set to 25 u, melted the middle of the stack at 5000 K, held it at 3200 K for 4.5 ps, cooled it to 1400 K in 9 ps and then to 100 K, and relaxed it. r²SCAN at 500 eV (PAW, Γ point, dipole correction) then relaxed it for up to 12 steps, towards 0.12 eV/Å. Atoms tagged 0 stayed where the potentials put them, and those tagged 2 moved as one body. The undoped stacks' and crystalline oxides' values were calculated beforehand in the DFT code, with the same PAW files. A threshold shift is the vacuum step of a blank, which is the same stack with a layer of HfO₂, less this stack's.", "check_against_measurements": "This method missed its check: for six elements, differences between mean shifts were 0.32 V off, where 0.25 was allowed and predicting no change gives 0.44. That supports a large change's direction, and not its size. The other quantities are unchecked. No measured shift was compared for Nb. No measured shift was compared for Sn.", "limits": "There is no silicon channel, gate metal or fixed charge, and the layer was put at the interface by hand. The potentials have no explicit long-range electrostatics. PET-MAD's energies favour large dipoles more than r²SCAN's do, so it probably exaggerates differences between layers. The slab's free faces can set its gap. The melt's height is fixed by an assumed volume for each oxide, which the added thickness mostly repeats.", "note": "This is one small glass. Its step scatters from glass to glass by 0.6 to 1.2 V, depending on the layer, so only the mean of many is a prediction. A state's shares are as the DFT code divides it among the atoms, and another division would give other shares.", "zero_of_the_shifts": "The blank only adds HfO₂ to HfO₂, which should shift nothing, yet its vacuum step lies 0.26 ± 0.05 V from that of the stack with no layer, for an unknown cause. So the zero of these shifts is unsure by about that much, and those from the blank were mostly more negative than the measured ones. This layer's mean shift is negative from the blank and positive from the stack with no layer, so the calculation doesn't show which way it moves a threshold.", "threshold_shift_of_all_cells_V": {"mean": -0.129, "standard_error": 0.076, "cells": 112, "mean_from_the_stack_with_no_layer": 0.129}, "r2SCAN": {"vacuum_step_hafnia_less_silica_eV": -1.945, "slab_gap_eV": 1.705, "highest_filled_state_shares": {"O": 0.94, "Si": 0.0, "Hf": 0.06, "Sn": 0.0, "Nb": 0.0}, "lowest_empty_state_shares": {"O": 0.52, "Si": 0.01, "Hf": 0.01, "Sn": 0.46, "Nb": 0.01}, "threshold_shift_V": 0.088, "largest_force_left_eV_per_angstrom": 1.27, "dopants": {"Nb": {"effective_coordination_number": 4.76, "oxygen_bond_angstrom": 1.929, "share_of_its_oxygens_on_Si": 0.0, "share_of_its_oxygens_on_Hf": 0.73}, "Sn": {"effective_coordination_number": 4.61, "oxygen_bond_angstrom": 2.006, "share_of_its_oxygens_on_Si": 0.38, "share_of_its_oxygens_on_Hf": 0.38}}, "Si_O_Si_bridges": 41, "oxygens_on_one_Si": 14, "O_O_bonds": 0}, "structure_from_the_learned_potentials": {"cell_angstrom": [10.5, 10.5, 30.0], "elements": "O O Si O Si O O O O O Si Si O O O O O O O Si O O Si O O O O O Si O O O O Si O Si O Si O O Si O O O Si O O O Si O Si Si Si Si Si O O O O O O O O O Si Si Si Si O Si O Si Hf O O O Hf Hf O O O O O O Hf Hf O O O O O O O O O O O O O O O Hf Hf O O Hf Hf O O Hf Hf O O O Hf O O Hf Hf Hf O Hf O O O O O Hf O O Hf Hf O Hf O O O O Hf Hf O O Hf Hf O O O Sn O O O O O O Sn O Sn Sn O Sn Nb O O O O O O Sn Nb", "tags": "0001001101111000001110110011010100000101011001001011111111001111100000001122122121212221211112212222221121111222212211221121211222112111121211121111111111111111111111111", "positions_angstrom": [[3.497, 2.172, 6.563], [4.709, 10.22, 8.89], [0.591, 2.062, 8.925], [7.6, 2.699, 9.588], [2.102, 1.363, 6.574], [1.678, 7.81, 5.466], [1.124, 4.64, 11.384], [5.011, 1.286, 16.73], [9.574, 1.588, 8.582], [8.658, 0.75, 10.883], [6.804, 4.02, 10.062], [10.257, 5.204, 12.05], [5.56, 3.447, 10.923], [1.025, 2.388, 5.908], [9.637, 4.157, 6.656], [4.038, 8.484, 6.118], [7.383, 0.137, 8.532], [5.687, 0.768, 6.723], [4.196, 8.767, 10.915], [4.083, 5.93, 12.737], [9.774, 6.242, 10.868], [10.448, 8.305, 9.198], [4.458, 2.435, 10.356], [9.41, 3.79, 12.239], [1.365, 6.654, 7.846], [8.922, 6.267, 8.277], [7.356, 5.119, 11.095], [2.195, 7.592, 10.118], [2.509, 8.99, 6.224], [6.573, 7.44, 12.058], [2.26, 10.498, 5.698], [3.072, 3.184, 10.602], [4.19, 7.248, 8.494], [8.236, 1.189, 9.4], [9.948, 6.637, 5.931], [6.011, 10.142, 7.865], [7.526, 5.428, 6.237], [3.796, 7.426, 10.116], [5.747, 3.474, 6.638], [4.435, 0.992, 11.083], [4.978, 2.168, 7.178], [7.926, 5.74, 13.604], [10.471, 5.935, 13.49], [4.911, 2.234, 8.821], [9.001, 5.64, 6.785], [3.662, 7.16, 13.691], [5.216, 6.1, 6.598], [1.629, 1.094, 8.122], [9.523, 3.733, 17.225], [0.963, 3.523, 8.285], [4.98, 10.093, 10.514], [9.327, 7.16, 9.601], [2.771, 2.049, 14.336], [2.303, 3.714, 11.92], [6.87, 5.893, 12.447], [4.15, 6.222, 11.105], [5.524, 5.34, 13.118], [0.755, 1.953, 10.523], [6.573, 4.87, 8.691], [2.074, 9.091, 7.776], [2.103, 8.858, 15.956], [6.485, 9.833, 11.003], [8.904, 4.63, 16.052], [3.144, 3.293, 15.28], [7.495, 8.632, 11.452], [6.244, 4.941, 7.084], [4.938, 7.596, 7.126], [1.471, 7.997, 8.772], [6.199, 8.6, 7.398], [1.042, 6.544, 6.247], [1.518, 5.007, 5.963], [0.704, 3.779, 6.683], [10.018, 9.0, 20.321], [3.41, 0.06, 18.784], [6.429, 6.417, 22.719], [9.929, 3.894, 22.529], [6.591, 3.364, 20.385], [8.178, 5.301, 23.011], [8.174, 9.18, 24.465], [6.694, 9.556, 18.436], [6.429, 3.892, 22.527], [6.397, 4.744, 18.949], [2.928, 6.416, 22.721], [2.805, 5.151, 18.815], [4.678, 5.302, 23.011], [1.177, 0.054, 22.997], [8.182, 6.742, 24.531], [1.201, 7.889, 21.045], [9.928, 1.173, 22.711], [1.189, 2.654, 20.22], [8.366, 2.444, 20.459], [8.916, 2.251, 17.349], [4.525, 5.078, 20.861], [4.676, 9.181, 24.469], [4.678, 6.741, 24.534], [6.189, 7.254, 19.769], [6.425, 9.144, 22.516], [4.676, 3.928, 24.48], [9.928, 6.419, 22.709], [4.676, 1.486, 24.526], [9.928, 9.147, 22.514], [6.429, 7.891, 24.102], [6.701, 8.328, 16.743], [9.571, 9.857, 18.32], [2.928, 9.142, 22.515], [8.132, 6.286, 19.329], [9.952, 3.564, 20.469], [1.4, 8.729, 18.656], [8.24, 10.3, 20.816], [1.177, 5.302, 23.01], [9.928, 7.889, 24.096], [1.179, 3.928, 24.482], [1.178, 1.485, 24.528], [5.004, 7.081, 17.126], [2.928, 7.89, 24.102], [2.927, 1.168, 22.71], [10.134, 9.754, 15.485], [2.442, 4.178, 16.851], [9.928, 2.635, 24.109], [6.428, 2.634, 24.108], [10.049, 7.082, 19.167], [1.471, 6.67, 19.564], [8.177, 3.927, 24.484], [8.642, 8.965, 12.524], [2.926, 3.892, 22.526], [8.181, 4.974, 20.941], [8.318, 7.854, 20.652], [4.676, 0.052, 22.995], [1.173, 6.74, 24.531], [6.428, 1.169, 22.713], [6.629, 9.109, 20.449], [2.896, 3.663, 20.33], [8.178, 1.485, 24.53], [2.788, 9.349, 20.358], [1.102, 10.379, 20.887], [1.161, 5.118, 20.866], [3.426, 7.522, 19.696], [1.176, 9.18, 24.468], [9.145, 6.273, 14.997], [8.178, 0.055, 22.996], [4.132, 1.299, 13.863], [3.33, 2.877, 18.242], [4.786, 6.108, 19.069], [2.928, 2.634, 24.105], [6.893, 0.484, 13.655], [7.412, 10.403, 16.172], [2.584, 6.014, 16.266], [5.491, 0.457, 14.997], [8.069, 8.058, 10.042], [1.911, 2.486, 12.949], [0.619, 3.647, 16.983], [4.622, 2.478, 20.366], [1.831, 1.016, 15.106], [4.749, 9.997, 20.895], [8.003, 0.651, 18.025], [5.083, 9.036, 15.475], [1.223, 9.961, 13.976], [3.628, 7.56, 15.645], [9.921, 0.784, 13.513], [9.868, 1.913, 11.934], [0.454, 8.815, 16.971], [7.979, 8.07, 15.128], [3.132, 4.659, 12.911], [9.399, 4.501, 18.697], [7.779, 6.882, 17.464], [6.491, 1.699, 18.936], [10.452, 7.188, 16.443], [8.458, 9.94, 14.274], [4.533, 1.448, 18.515]]}, "structure_after_r2SCAN": {"cell_angstrom": [10.5, 10.5, 30.0], "elements": "O O Si O Si O O O O O Si Si O O O O O O O Si O O Si O O O O O Si O O O O Si O Si O Si O O Si O O O Si O O O Si O Si Si Si Si Si O O O O O O O O O Si Si Si Si O Si O Si Hf O O O Hf Hf O O O O O O Hf Hf O O O O O O O O O O O O O O O Hf Hf O O Hf Hf O O Hf Hf O O O Hf O O Hf Hf Hf O Hf O O O O O Hf O O Hf Hf O Hf O O O O Hf Hf O O Hf Hf O O O Sn O O O O O O Sn O Sn Sn O Sn Nb O O O O O O Sn Nb", "tags": "0001001101111000001110110011010100000101011001001011111111001111100000001122122121212221211112212222221121111222212211221121211222112111121211121111111111111111111111111", "positions_angstrom": [[3.497, 2.172, 6.563], [4.709, 10.22, 8.89], [0.591, 2.062, 8.925], [7.628, 2.702, 9.618], [2.102, 1.363, 6.574], [1.678, 7.81, 5.466], [1.009, 4.449, 11.31], [5.463, 1.474, 16.491], [9.574, 1.588, 8.582], [8.664, 0.72, 10.886], [6.811, 4.024, 10.061], [10.198, 5.124, 11.978], [5.593, 3.422, 10.944], [1.025, 2.388, 5.908], [9.637, 4.157, 6.656], [4.038, 8.484, 6.118], [7.383, 0.137, 8.532], [5.687, 0.768, 6.723], [4.141, 8.808, 10.919], [4.108, 6.04, 12.64], [9.767, 6.196, 10.822], [10.448, 8.305, 9.198], [4.473, 2.453, 10.341], [9.334, 3.696, 12.244], [1.365, 6.654, 7.846], [8.922, 6.267, 8.277], [7.37, 5.117, 11.108], [2.193, 7.572, 10.118], [2.509, 8.99, 6.224], [6.656, 7.426, 12.148], [2.26, 10.498, 5.698], [3.123, 3.288, 10.542], [4.19, 7.248, 8.494], [8.236, 1.189, 9.4], [9.948, 6.637, 5.931], [6.011, 10.142, 7.865], [7.526, 5.428, 6.237], [3.795, 7.467, 10.08], [5.747, 3.474, 6.638], [4.41, 1.01, 11.074], [4.978, 2.168, 7.178], [7.833, 5.588, 13.683], [10.426, 5.845, 13.403], [4.911, 2.234, 8.821], [9.001, 5.64, 6.785], [3.811, 7.336, 13.558], [5.216, 6.1, 6.598], [1.629, 1.094, 8.122], [10.014, 3.602, 17.005], [0.963, 3.523, 8.285], [4.964, 10.105, 10.51], [9.326, 7.156, 9.577], [3.224, 2.244, 14.228], [2.355, 3.801, 11.855], [6.861, 5.845, 12.471], [4.262, 6.262, 11.018], [5.465, 5.303, 13.063], [0.827, 1.873, 10.516], [6.573, 4.87, 8.691], [2.074, 9.091, 7.776], [2.212, 9.005, 15.5], [6.457, 9.807, 11.041], [9.184, 4.355, 15.886], [3.772, 3.502, 15.046], [7.503, 8.603, 11.413], [6.244, 4.941, 7.084], [4.938, 7.596, 7.126], [1.471, 7.997, 8.772], [6.199, 8.6, 7.398], [1.042, 6.544, 6.247], [1.518, 5.007, 5.963], [0.704, 3.779, 6.683], [10.467, 8.975, 20.145], [3.925, -0.027, 18.497], [6.932, 6.337, 22.447], [10.432, 3.814, 22.257], [7.064, 3.327, 20.131], [8.682, 5.221, 22.739], [8.678, 9.1, 24.193], [7.134, 9.536, 18.245], [6.932, 3.812, 22.256], [6.931, 4.692, 18.657], [3.432, 6.336, 22.449], [3.361, 5.071, 18.558], [5.182, 5.222, 22.739], [1.68, -0.026, 22.725], [8.685, 6.662, 24.259], [1.658, 7.825, 20.617], [10.431, 1.093, 22.439], [1.663, 2.56, 20.036], [8.842, 2.38, 20.17], [9.593, 2.061, 17.244], [5.09, 4.994, 20.585], [5.179, 9.101, 24.197], [5.182, 6.661, 24.262], [6.729, 7.211, 19.336], [6.929, 9.065, 22.244], [5.18, 3.848, 24.208], [10.432, 6.339, 22.437], [5.18, 1.406, 24.254], [10.432, 9.068, 22.242], [6.933, 7.811, 23.83], [6.997, 8.275, 16.604], [9.967, 9.727, 18.147], [3.432, 9.062, 22.243], [8.633, 6.187, 18.981], [10.434, 3.487, 20.224], [2.129, 8.544, 18.064], [8.725, 10.199, 20.561], [1.681, 5.222, 22.738], [10.432, 7.809, 23.824], [1.682, 3.848, 24.21], [1.681, 1.405, 24.256], [5.354, 7.021, 16.849], [3.432, 7.811, 23.83], [3.431, 1.088, 22.438], [10.307, 9.739, 15.501], [2.885, 4.237, 16.638], [10.432, 2.555, 23.837], [6.931, 2.554, 23.836], [10.582, 7.25, 18.535], [2.002, 6.605, 19.177], [8.68, 3.847, 24.212], [8.75, 8.98, 12.365], [3.43, 3.812, 22.254], [8.678, 4.918, 20.636], [8.861, 7.702, 20.34], [5.18, -0.028, 22.724], [1.677, 6.66, 24.26], [6.931, 1.089, 22.441], [7.124, 8.981, 20.216], [3.334, 3.593, 20.09], [8.681, 1.406, 24.258], [3.328, 9.264, 20.076], [1.612, 10.283, 20.566], [1.645, 5.084, 20.535], [3.936, 7.414, 19.476], [1.68, 9.1, 24.196], [9.171, 6.103, 14.963], [8.681, -0.025, 22.724], [4.315, 1.114, 13.823], [3.64, 2.78, 17.991], [5.291, 6.004, 18.82], [3.431, 2.554, 23.834], [7.309, 0.683, 13.566], [7.738, 10.377, 16.021], [2.88, 6.162, 16.256], [5.871, 0.484, 14.863], [8.029, 8.015, 10.005], [2.265, 2.55, 12.93], [1.09, 3.629, 16.646], [5.066, 2.43, 20.083], [2.18, 1.508, 15.272], [5.259, 9.893, 20.615], [8.421, 0.61, 17.844], [5.358, 9.116, 15.414], [1.333, 10.487, 14.531], [3.874, 7.686, 15.493], [10.354, 0.629, 13.353], [9.896, 1.883, 11.84], [0.562, 8.46, 16.966], [8.156, 8.049, 14.934], [2.95, 4.949, 12.814], [9.954, 4.468, 18.436], [8.231, 6.772, 17.079], [6.937, 1.702, 18.682], [10.83, 7.005, 15.928], [8.68, 9.839, 14.132], [4.952, 1.445, 18.274]]}, "run_times": ["melt and quench of 2 cells with the learned potential PET-MAD, 64 runs (169 atoms): 3,264 to 5,570 s each on 4 vCPUs (AMD EPYC, Intel Xeon).", "r²SCAN relaxation, 126 runs (169 atoms): 157 to 1,310 s each on 16 vCPUs (AMD EPYC, Intel Xeon).", "HSE06 single point, 3 runs (169 atoms): 434 to 859 s each on 16 vCPUs (AMD EPYC, Intel Xeon)."]}